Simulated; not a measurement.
{"series": "A molecule parts over two of the surface's atoms (the proton's relay: H₂O; the surface: hydroxylated tetragonal SrTiO₃(001), SrO-ended, with 3.3 OH that bridge two Sr and 3.3 lattice OH per nm²; the atoms to which its halves are drawn: Sr and OH)", "what_changes": "the etchant", "about": "These values are gathered from the members' own records, and the series may have further members that aren't given here. A pair of members is compared in the methods that have both. The methods disagree on it if two put it in opposite orders, each by more than any stated margin, and it's otherwise too close to tell if one is within that margin. Signs are counted likewise. A percentage is null where the mean size is within the margin. Agreement between methods doesn't show that they're right.", "quantities": [{"quantity": "the reaction energy, in eV", "methods_and_checks": ["Plane-wave PAW DFT on slabs in the DFT code, with no zero-point terms. A learned potential proposed the structures, r²SCAN+rVV10 converged them, and any other method is a single point on those. This sort of step hasn't been checked against measurements. Where 17 saddles from the same search were set against experiments, mostly for small molecules on silicon and metals, r²SCAN+rVV10's energy from the gas was off by 0.38 eV on average (70% of their mean size), and too low in 16. RPBE has no dispersion term, so can put a state that dispersion binds, as it does a large adsorbed molecule, far too high. The methods' agreement is therefore also counted without it."], "members": [{"member": "HCl", "note": "Its own record lists a doubt.", "r²SCAN+rVV10": -1.12, "HSE06-D3(BJ)": -1.25, "rev-vdW-DF2": -1.02, "RPBE": -1.05, "ωB97M-V": -1.15}, {"member": "HF", "note": "Its own record lists a doubt. Its path starts after some of the surface's atoms have changed their bonds, whose barrier wasn't calculated.", "r²SCAN+rVV10": -0.8, "HSE06-D3(BJ)": -0.75, "rev-vdW-DF2": -0.75, "RPBE": -0.82, "ωB97M-V": -0.79}], "agreement": {"margin": 0.03, "all methods but RPBE": {"on_each_member's_sign": {"agree": 2, "disagree": 0}, "on_each_pair's_order": {"agree": 1, "disagree": 0}}, "all methods": {"on_each_member's_sign": {"agree": 2, "disagree": 0}, "on_each_pair's_order": {"agree": 1, "disagree": 0}}, "HSE06-D3(BJ) against r²SCAN+rVV10": {"on_each_member's_sign": {"agree": 2, "disagree": 0}, "on_each_pair's_order": {"agree": 1, "disagree": 0}, "mean_difference": -0.04, "mean_absolute_difference_as_percent_of_the_mean_size": 9.4, "mean_absolute_difference_in_changes_between_members_as_percent_of_their_mean_size": 56.2}, "rev-vdW-DF2 against r²SCAN+rVV10": {"on_each_member's_sign": {"agree": 2, "disagree": 0}, "on_each_pair's_order": {"agree": 1, "disagree": 0}, "mean_difference": 0.075, "mean_absolute_difference_as_percent_of_the_mean_size": 7.8, "mean_absolute_difference_in_changes_between_members_as_percent_of_their_mean_size": 15.6}, "ωB97M-V against r²SCAN+rVV10": {"on_each_member's_sign": {"agree": 2, "disagree": 0}, "on_each_pair's_order": {"agree": 1, "disagree": 0}, "mean_difference": -0.01, "mean_absolute_difference_as_percent_of_the_mean_size": 2.1, "mean_absolute_difference_in_changes_between_members_as_percent_of_their_mean_size": 12.5}, "RPBE against r²SCAN+rVV10": {"on_each_member's_sign": {"agree": 2, "disagree": 0}, "on_each_pair's_order": {"agree": 1, "disagree": 0}, "mean_difference": 0.025, "mean_absolute_difference_as_percent_of_the_mean_size": 4.7, "mean_absolute_difference_in_changes_between_members_as_percent_of_their_mean_size": 28.1}}}]}